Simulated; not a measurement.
{"material": "amorphous Hf₀.₈Si₀.₂O₂ on SiGe", "family": "amorphous insulators on silicon, germanium and other cubic channels", "design": {"channel": "SiGe", "host": "Hf", "guest": "Si", "share": 0.2, "nitrogen": 0}, "what": "one cell of amorphous Hf₀.₈Si₀.₂O₂", "formula": "Hf28O70Si7", "method": "Quenched from the melt with the learned potential PET-MAD, which also gave the vibrations, and relaxed with its cell in r²SCAN (our DFT code). The gap with vibrations is from one snapshot, so its difference from the gap at rest is noisy. A gap is at Γ. It passes over one filled level for every 20 anions, and up to as many empty ones that are spread over fewer than ten atoms. The optical permittivity is from r²SCAN in VASP.", "check_against_measurements": {"summary": "This method failed its check, against internal photoemission from one group on 12 channels and photoemission from seven groups on silicon. Between channels, a change in the insulator's conduction edge over the channel's valence edge was 0.68 eV off (root mean square), where 0.5 was allowed and predicting no change gives 0.70. A change of insulator was 0.69 eV off for electrons, against 0.64, and 0.87 for holes, against 0.92. Without silica, both were about twice as far off as predicting no change. Against internal photoemission, the conduction edges of insulators other than silica lay 0.5 eV too low on silicon, on average, and 0.5 eV too high on germanium. Barriers for holes were 0.7 eV too high on average, and Al₂O₃'s and HfO₂'s on silicon 0.9 to 2.3 eV too high. Nine of the alloy channels weren't compared, SiGe among them. The channel's gap, which the barrier for electrons subtracts, is unchecked, as are the density, the permittivity and the bonds.", "properties": {}}, "caveats": ["By our own rule, a cell is partly crystallised if its cations' strongest Bragg peak is over half a perfect crystal's. Glassy ones have 0.15 to 0.4 of it, and some lie between.", "The hybrid's gaps of these glasses can miss those of real films by about 2 eV either way. Silica's is 9.9 eV against a measured 8.9 (Afanas'ev and Stesmans, 2000)."], "quench_ps": 13.8, "partly_crystallised": false, "density_g_cm3": 7.441, "optical_permittivity_zz": 3.623, "gap_ev": {"r2scan": 4.862, "hse06": 5.953, "dielectric_dependent_pbe0": 6.958, "dielectric_dependent_pbe0_with_vibrations": 6.646}, "cations": {"Hf": {"anions_around": 6.071, "median_bond_angstrom": 2.095}, "Si": {"anions_around": 4.0, "median_bond_angstrom": 1.623}}, "largest_force_left_ev_angstrom": 0.027, "structure_from_learned_potential": {"lattice_angstrom": [[11.261, 0.0, 0.0], [0.0, 11.261, 0.0], [0.0, 0.0, 11.261]], "sites_fractional": [["O", 0.5769, 0.0116, 0.849], ["O", 0.533, 0.0012, 0.2689], ["O", 0.9693, 0.2355, 0.7158], ["O", 0.3411, 0.3363, 0.484], ["O", 0.5335, 0.9239, 0.4945], ["O", 0.3165, 0.6256, 0.3987], ["O", 0.6456, 0.1233, 0.0966], ["Si", 0.6068, 0.9862, 0.3904], ["Hf", 0.7235, 0.0222, 0.9719], ["O", 0.9045, 0.2917, 0.3637], ["Hf", 0.2451, 0.9386, 0.7577], ["O", 0.1548, 0.6107, 0.5671], ["O", 0.6438, 0.3449, 0.4585], ["Si", 0.0632, 0.5171, 0.6182], ["Si", 0.6241, 0.4621, 0.3798], ["O", 0.5666, 0.5382, 0.8215], ["Hf", 0.8103, 0.8843, 0.5245], ["O", 0.6558, 0.118, 0.4215], ["O", 0.9384, 0.0029, 0.5855], ["O", 0.3608, 0.5343, 0.1445], ["Hf", 0.1538, 0.2535, 0.7536], ["Hf", 0.2045, 0.792, 0.0129], ["Hf", 0.7148, 0.7815, 0.1645], ["O", 0.6569, 0.4291, 0.2373], ["O", 0.3803, 0.806, 0.0869], ["O", 0.3249, 0.2646, 0.7364], ["Hf", 0.2324, 0.9636, 0.2736], ["O", 0.9521, 0.4876, 0.5227], ["O", 0.6951, 0.7751, 0.6062], ["O", 0.8586, 0.6903, 0.8464], ["Hf", 0.8822, 0.6193, 0.4022], ["O", 0.748, 0.6409, 0.0705], ["O", 0.1157, 0.3822, 0.6219], ["O", 0.2619, 0.0557, 0.4328], ["Si", 0.5261, 0.4189, 0.8952], ["O", 0.9159, 0.7485, 0.5148], ["Hf", 0.3904, 0.6945, 0.2353], ["O", 0.1028, 0.1559, 0.9038], ["O", 0.2375, 0.1422, 0.2312], ["Hf", 0.4502, 0.9324, 0.9764], ["O", 0.8682, 0.4567, 0.9179], ["O", 0.1069, 0.8708, 0.8632], ["O", 0.1917, 0.9648, 0.092], ["Si", 0.8782, 0.5528, 0.8075], ["Hf", 0.9978, 0.3523, 0.2265], ["Hf", 0.2317, 0.4588, 0.0119], ["Hf", 0.9515, 0.302, 0.5285], ["O", 0.3404, 0.8213, 0.8686], ["O", 0.4071, 0.9889, 0.6882], ["O", 0.7279, 0.906, 0.3653], ["Si", 0.6553, 0.219, 0.523], ["O", 0.3256, 0.8324, 0.3411], ["Hf", 0.5649, 0.9067, 0.6668], ["Hf", 0.3688, 0.5036, 0.5168], ["O", 0.5643, 0.7206, 0.2344], ["O", 0.8333, 0.9013, 0.0509], ["O", 0.7162, 0.0013, 0.6369], ["O", 0.863, 0.3191, 0.0952], ["O", 0.8678, 0.7319, 0.2573], ["O", 0.715, 0.5664, 0.4186], ["O", 0.3215, 0.3095, 0.0695], ["O", 0.8259, 0.1665, 0.8954], ["Hf", 0.1133, 0.0109, 0.5256], ["Hf", 0.9328, 0.8318, 0.9117], ["O", 0.1429, 0.363, 0.3227], ["O", 0.0265, 0.7451, 0.0364], ["O", 0.5212, 0.7457, 0.7443], ["O", 0.4825, 0.4792, 0.344], ["O", 0.3268, 0.0602, 0.89], ["O", 0.2406, 0.6279, 0.9366], ["Hf", 0.6371, 0.6158, 0.6674], ["Si", 0.5263, 0.1127, 0.1763], ["O", 0.3412, 0.5694, 0.6825], ["O", 0.895, 0.5091, 0.2316], ["O", 0.3888, 0.4639, 0.9066], ["O", 0.7813, 0.5244, 0.7053], ["O", 0.5467, 0.2867, 0.8517], ["O", 0.0881, 0.4915, 0.115], ["Hf", 0.7633, 0.4686, 0.095], ["O", 0.1944, 0.7201, 0.1817], ["O", 0.0613, 0.6414, 0.3564], ["Hf", 0.2367, 0.2348, 0.3905], ["O", 0.1222, 0.3769, 0.8905], ["Hf", 0.3919, 0.6342, 0.8267], ["O", 0.0853, 0.1889, 0.4858], ["O", 0.0699, 0.242, 0.0986], ["O", 0.009, 0.5506, 0.7459], ["O", 0.538, 0.5322, 0.5557], ["O", 0.1639, 0.0789, 0.686], ["Hf", 0.4736, 0.3976, 0.1751], ["Hf", 0.1836, 0.7392, 0.4448], ["Hf", 0.0264, 0.6463, 0.1816], ["Hf", 0.8477, 0.1012, 0.7198], ["O", 0.8369, 0.9548, 0.8264], ["Hf", 0.4565, 0.1595, 0.7637], ["O", 0.0983, 0.9006, 0.3737], ["O", 0.5566, 0.1905, 0.6219], ["O", 0.5869, 0.4257, 0.029], ["O", 0.4173, 0.0675, 0.0903], ["O", 0.611, 0.8855, 0.0393], ["Hf", 0.9642, 0.2789, 0.9506], ["O", 0.7888, 0.2249, 0.5862], ["Hf", 0.2266, 0.1464, 0.0466], ["O", 0.4852, 0.2337, 0.2402], ["O", 0.1931, 0.8596, 0.5963]]}, "structure_after_r2scan": {"lattice_angstrom": [[11.19, -0.198, 0.046], [-0.198, 11.203, -0.215], [0.046, -0.215, 11.248]], "sites_fractional": [["O", 0.5799, 0.0102, 0.8497], ["O", 0.5243, 0.0035, 0.2692], ["O", 0.9714, 0.2337, 0.7171], ["O", 0.3364, 0.3395, 0.4902], ["O", 0.5364, 0.9149, 0.4899], ["O", 0.3245, 0.6338, 0.3964], ["O", 0.6485, 0.1242, 0.1024], ["Si", 0.6033, 0.9826, 0.385], ["Hf", 0.7251, 0.0205, 0.9739], ["O", 0.9091, 0.292, 0.3654], ["Hf", 0.2423, 0.9369, 0.7548], ["O", 0.166, 0.6081, 0.5615], ["O", 0.641, 0.3407, 0.462], ["Si", 0.0689, 0.5214, 0.6206], ["Si", 0.6222, 0.4563, 0.3853], ["O", 0.5713, 0.5398, 0.8255], ["Hf", 0.807, 0.8824, 0.5128], ["O", 0.661, 0.1132, 0.4215], ["O", 0.9363, 0.0038, 0.5786], ["O", 0.3592, 0.5371, 0.1518], ["Hf", 0.1575, 0.2562, 0.7517], ["Hf", 0.1971, 0.7899, 0.0051], ["Hf", 0.7219, 0.7881, 0.1697], ["O", 0.656, 0.4275, 0.2412], ["O", 0.3776, 0.8059, 0.0833], ["O", 0.3303, 0.2644, 0.7404], ["Hf", 0.226, 0.9561, 0.2639], ["O", 0.9578, 0.4892, 0.5244], ["O", 0.6933, 0.7723, 0.5982], ["O", 0.8407, 0.6863, 0.8397], ["Hf", 0.8853, 0.6138, 0.4087], ["O", 0.7614, 0.6418, 0.0788], ["O", 0.1156, 0.3863, 0.627], ["O", 0.261, 0.0567, 0.4257], ["Si", 0.5281, 0.4219, 0.8984], ["O", 0.9161, 0.7521, 0.518], ["Hf", 0.3925, 0.7042, 0.2325], ["O", 0.1046, 0.158, 0.8996], ["O", 0.2277, 0.1364, 0.2265], ["Hf", 0.4507, 0.9305, 0.973], ["O", 0.8699, 0.4572, 0.9154], ["O", 0.1015, 0.865, 0.8573], ["O", 0.1901, 0.9639, 0.0792], ["Si", 0.8754, 0.5489, 0.8044], ["Hf", 0.001, 0.3567, 0.2278], ["Hf", 0.2322, 0.4594, 0.0189], ["Hf", 0.9527, 0.302, 0.5311], ["O", 0.3348, 0.8199, 0.8642], ["O", 0.4082, 0.9818, 0.6867], ["O", 0.7232, 0.9039, 0.3491], ["Si", 0.6564, 0.2166, 0.525], ["O", 0.3265, 0.8402, 0.3401], ["Hf", 0.5648, 0.9011, 0.6649], ["Hf", 0.3623, 0.5103, 0.517], ["O", 0.5663, 0.7224, 0.2311], ["O", 0.8358, 0.9027, 0.0518], ["O", 0.7167, 0.9976, 0.6333], ["O", 0.8654, 0.3232, 0.0943], ["O", 0.8683, 0.7363, 0.2691], ["O", 0.7151, 0.5625, 0.4302], ["O", 0.3235, 0.3103, 0.0715], ["O", 0.8258, 0.1654, 0.896], ["Hf", 0.1144, 0.0118, 0.5222], ["Hf", 0.9274, 0.8274, 0.9078], ["O", 0.1506, 0.3632, 0.319], ["O", 0.0188, 0.7354, 0.0264], ["O", 0.5278, 0.7444, 0.7504], ["O", 0.481, 0.4741, 0.3517], ["O", 0.3287, 0.0606, 0.8872], ["O", 0.2435, 0.6236, 0.9439], ["Hf", 0.6451, 0.6139, 0.67], ["Si", 0.525, 0.1146, 0.1786], ["O", 0.336, 0.5655, 0.6906], ["O", 0.8922, 0.5101, 0.2383], ["O", 0.3905, 0.4633, 0.9113], ["O", 0.7823, 0.5095, 0.6993], ["O", 0.5511, 0.2884, 0.8543], ["O", 0.0873, 0.4986, 0.1208], ["Hf", 0.7641, 0.4682, 0.0995], ["O", 0.1823, 0.7446, 0.1836], ["O", 0.0626, 0.6389, 0.3552], ["Hf", 0.2375, 0.2345, 0.3871], ["O", 0.1241, 0.3807, 0.8897], ["Hf", 0.3958, 0.6324, 0.8313], ["O", 0.0872, 0.19, 0.487], ["O", 0.0713, 0.2471, 0.0958], ["O", 0.0106, 0.5628, 0.7466], ["O", 0.5319, 0.5342, 0.5652], ["O", 0.1672, 0.0775, 0.6849], ["Hf", 0.4698, 0.3997, 0.1786], ["Hf", 0.1874, 0.7416, 0.4408], ["Hf", 0.0176, 0.6549, 0.1821], ["Hf", 0.8473, 0.0983, 0.7191], ["O", 0.8375, 0.9514, 0.8254], ["Hf", 0.4567, 0.158, 0.7663], ["O", 0.0943, 0.8966, 0.3715], ["O", 0.5571, 0.1836, 0.6226], ["O", 0.5857, 0.432, 0.0338], ["O", 0.4179, 0.0679, 0.0878], ["O", 0.6104, 0.8847, 0.039], ["Hf", 0.9656, 0.2822, 0.9483], ["O", 0.7895, 0.2251, 0.5891], ["Hf", 0.2251, 0.1458, 0.0438], ["O", 0.4806, 0.2361, 0.2433], ["O", 0.1901, 0.86, 0.5913]]}, "run_times": ["r²SCAN and HSE06 on the channel's crystal in our DFT code (8 atoms): 40 s on 16 vCPUs (AMD EPYC).", "melt, quench and vibrations of the glass with PET-MAD, 6 runs (105 atoms): 2,193 to 2,435 s each on 4 vCPUs (AMD EPYC).", "r²SCAN relaxation of the glass in our DFT code, 6 runs (105 atoms): 224 to 977 s each on 16 vCPUs (AMD EPYC, Intel Xeon).", "levels of the glass in our DFT code, once with HSE06 and twice with dielectric-dependent PBE0, 6 runs (105 atoms): 405 to 776 s each on 16 vCPUs (AMD EPYC, Intel Xeon).", "melt and quench of the insulator on the channel with PET-MAD, 10 runs (224 atoms): 517 to 1,326 s each on 16 vCPUs (AMD EPYC, Intel Xeon).", "r²SCAN relaxation of the stack in our DFT code, 10 runs (224 atoms): 191 to 578 s each on 16 vCPUs (AMD EPYC, Intel Xeon)."]}